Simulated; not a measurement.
{"formula": "Ca2Rh4ZnAs3", "space_group": "P-4m2", "property": "electric field gradients and quadrupole couplings", "method": {"name": "r²SCAN", "program": "dft", "known_error": "In our tests on 74 crystals, 83 quadrupole couplings of various elements lay typically 10% from the measured ones, and within 25% four times in five, though small ones can be far off."}, "notes": ["The gradients are for atoms at rest. Vzz is the tensor's principal value of largest size. A coupling is the size of eQVzz/h, for the isotope's tabulated quadrupole moment Q (Stone, IAEA, INDC(NDS)-0833, 2021). A site's number counts its element's sites in the structure's order."], "caution": "Some of these results are doubtful; see the notes after them.", "structure": {"cell": {"a": 4.151, "c": 10.197}, "sites": [["Ca", "2g", 0, 0.5, 0.2547], ["Rh", "1a", 0, 0, 0], ["Rh", "1b", 0.5, 0.5, 0], ["Rh", "2g", 0, 0.5, 0.6317], ["Zn", "1c", 0.5, 0.5, 0.5], ["As", "1d", 0, 0, 0.5], ["As", "2g", 0, 0.5, 0.8645]], "relaxed_in": "r²SCAN", "starting_structure": "a calculated one from the Alexandria database"}, "values": {"sites": {"Ca": {"Vzz_1e21_V_per_m2": 0.72, "asymmetry": 0.26, "isotope": "43Ca", "quadrupole_coupling_size_MHz": 0.708, "highest_NQR_line_MHz": 0.151}, "Rh1": {"Vzz_1e21_V_per_m2": -1.94, "asymmetry": 0.0}, "Rh2": {"Vzz_1e21_V_per_m2": 0.91, "asymmetry": 0.0}, "Rh3": {"Vzz_1e21_V_per_m2": 9.04, "asymmetry": 0.43}, "Zn": {"Vzz_1e21_V_per_m2": 0.45, "asymmetry": 0.0, "isotope": "67Zn", "quadrupole_coupling_size_MHz": 1.31, "highest_NQR_line_MHz": 0.394}, "As1": {"Vzz_1e21_V_per_m2": -3.79, "asymmetry": 0.0, "Vzz_axis": "along c", "isotope": "75As", "quadrupole_coupling_size_MHz": 28.5, "highest_NQR_line_MHz": 14.3}, "As2": {"Vzz_1e21_V_per_m2": -6.92, "asymmetry": 0.43, "Vzz_axis": "along c (towards a neighbouring Rh)", "isotope": "75As", "quadrupole_coupling_size_MHz": 52.1, "highest_NQR_line_MHz": 26.8}}}, "ground_state": {"method": "r²SCAN", "program": "dft", "energy_above_hull_meV_per_atom": 32, "magnetic_order": "none"}, "notes_on_the_results": {"notes": ["By Löwdin's projections, As1's p orbital along the axis of Vzz holds 1.28 electrons, and the two across it 1.28 each on average; As2's p orbital along the axis of Vzz holds 1.22 electrons, and the two across it 1.20 each on average. These counts move charge from anions to cations, so they compare only between sites with like neighbours, and to about 0.03 electron. In our tests an imbalance of under 0.2 electron followed the gradient poorly.", "At Ca, Rh1, Rh2, Rh3 and Zn, a coarser mesh of k-points may change the gradient by up to a quarter, or by 0.04 × 10²¹ V/m² where it is small."]}, "run_times": {"this_property": ["r²SCAN single point with electric field gradients (10 atoms, 2,250 k-points): 36 s on 16 vCPUs (AMD EPYC).", "r²SCAN single point with electric field gradients (10 atoms, 1,024 k-points): 63 s on 4 vCPUs (AMD EPYC).", "r²SCAN single point (10 atoms, 486 k-points): 82 s on 4 vCPUs (Intel Xeon).", "Together these used 19 vCPU-minutes."]}}